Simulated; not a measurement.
{"formula": "Na3Ce2AcTe6", "space_group": "C2/m", "property": "refractive index and optical absorption", "method": {"name": "r²SCAN+rVV10 by independent particles, moved to HSE06's gap, without excitons, local fields, phonons or spin–orbit coupling", "program": "dft", "known_error": "We have no test on magnets, and in our tests on 54 other crystals with direct gaps over 1.2 eV, it missed the refractive index measured below the gap by 3% on average."}, "notes": ["Spin–orbit coupling, which is left out, splits a partly filled f shell, and may change the gap and this spectrum markedly.", "The onsets share the error of HSE06's gap. We have no test on such magnets, and in our tests on 44 magnetic insulators of 3d metals HSE06 missed the measured gap by 0.7 eV on average.", "Coordinates of k are in the reciprocal axes of the conventional cell.", "The remaining notes are on the crystal's structure and ground state.", "r²SCAN leaves the 4f electron of trivalent Ce at the Fermi level, which can make an insulator a metal. A partly filled 4f shell has several states in r²SCAN, and a calculation can end in one that is up to 0.1 eV per atom above the lowest.", "r²SCAN+rVV10 can choose the wrong magnetic order, or give one to a crystal that really has none."], "caution": "Some of these results are doubtful; see the notes after them.", "structure": {"cell": {"a": 8.025, "b": 13.903, "c": 7.88, "beta": 109.93}, "sites": [["Na", "2a", 0, 0, 0], ["Na", "4g", 0, 0.3356, 0], ["Ce", "4h", 0, 0.1669, 0.5], ["Ac", "2d", 0, 0.5, 0.5], ["Te", "4i", 0.2398, 0, 0.7473], ["Te", "8j", 0.2461, 0.1715, 0.2537]], "relaxed_in": "r²SCAN+rVV10", "starting_structure": "a calculated one from the Alexandria database"}, "values": {"refractive_index_at_long_wavelengths": 2.36, "electronic_permittivity": 5.58, "refractive_index_at_589_nm": 2.51, "refractive_index_at_589_nm_by_polarisation": {"perpendicular to the ab plane": 2.42, "along b": 2.55, "along a": 2.55}, "birefringence_at_long_wavelengths": 0.106, "birefringence_at_589_nm": 0.137, "abbe_number": null, "onset_of_direct_absorption_at_1_per_μm_eV": 3.36, "onset_above_band_gap_eV": 1.22, "onset_of_direct_absorption_at_10_per_μm_eV": 3.74, "direct_absorption_at_589_nm_per_μm": 0, "efficiency_of_an_ideal_solar_cell_0.5_μm_thick_by_direct_absorption_percent": 4.5}, "ground_state": {"method": "r²SCAN+rVV10", "program": "dft", "energy_above_hull_meV_per_atom": 2, "magnetic_order": "antiferromagnetic"}, "notes_on_the_results": {"notes": ["Every transition is moved up by 1.40 eV, which makes the least direct gap 2.46 eV, as in HSE06. The band gap in HSE06 is 2.14 eV, and without phonons nothing is absorbed between the two.", "The transition across r²SCAN+rVV10's least direct gap, at the zone-boundary point k = (0, 1, 0.5), is forbidden or nearly so: its Kane energy 2|p|²/m is under 0.01 eV. The first transition at that point whose mean Kane energy is 1 eV or more lies 1.82 eV higher.", "Direct absorption that is under 1 per μm, but can still matter in a thick piece, begins at the least direct gap of 2.46 eV.", "Some polarisation reaches 1 per μm at 2.50 eV, but from 2.52 to 3.09 eV none does, and only at 3.40 eV do they all. The first polarisation lies at 3° from a and the last perpendicular to the ab plane, 89° apart. In between, the strongest absorption falls back to 0.17 per μm, at 2.60 eV.", "Up to 9 eV, the mean ε₂, smoothed by 0.1 eV, has peaks of 9.1 at 4.4 eV and 11 at 6.8 eV.", "The mean index rises by 0.1110 from 656 to 486 nm, for an Abbe number of 13.6, which doesn't count, since the crystal absorbs at or near those wavelengths.", "Sunlight (AM1.5G) offers 11.6 mA/cm² above the band gap of 2.14 eV, of which a film 500 nm thick on a mirror, with no reflection at its front, absorbs 2.7 by direct transitions. With only the radiative loss of a perfect absorber with that gap, a film's efficiency would be 4.5%. With so indirect a gap a real film also absorbs with a phonon's help, as silicon does, and could be far more efficient. That is as uncertain as the absorption near the edge.", "The shift exceeds the gap that it corrects, so the strength of the absorption near the edge is uncertain. Where that absorption is strong, the index is uncertain too, even at long wavelengths. In a magnet one shift for all transitions is crude, and those within an ion's own shell, which colour many such crystals, are missing. If p, d or f levels of Te form a band edge, spin–orbit coupling mixes them, which can brighten a weak or forbidden transition, though not one that parity forbids, and can shrink the spread between polarisations. r²SCAN+rVV10 misplaces the f levels of Ce, so the transitions from or to them are unreliable.", "A weaker band lies below the main absorption, and the onset at 1 per μm may be either's.", "The remaining notes are on the crystal's structure and ground state.", "Beside the open 4f shell of trivalent Ce, the gap in r²SCAN+rVV10 usually opens at the 4f levels, and one of this size was typically a third of HSE06's in our tests."]}, "run_times": {"this_property": ["HSE06 single point with band energies (12 atoms, 20 k-points, bands at 5 k-points, spin-polarised): 8.0 min on 32 vCPUs (Intel Xeon).", "r²SCAN+rVV10 single point with independent-particle optics, 2 runs (12 atoms, 96 k-points, spin-polarised): 2.2 min (1 k-point for the optics, 57 empty bands) and 63 min (107 empty bands, k·p interpolation between the k-points) on 16 vCPUs (Intel Xeon).", "Together these used 22 vCPU-hours."]}}